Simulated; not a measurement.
{"formula": "As2O5", "space_group": "P2_12_12_1", "property": "relaxed structure and ground state", "method": {"name": "vdW-DF3-opt2", "program": "VASP 6.6.1", "in_general": "The crystal is relaxed with density functional theory in VASP, a plane-wave PAW code, using vdW-DF3-opt2, a nonlocal van der Waals functional, with spin. DFT starts from a learned potential's guess (PET-MAD or PET-OMat) where that lies near the starting structure, and from the starting structure too where the guess goes far. A few collinear magnetic orders are tried wherever a moment survives, and the relaxation keeps the starting symmetry unless such an order lowers it. All this is at 0 K, for perfectly ordered crystals, without zero-point energy, spin–orbit coupling or a Hubbard U. VASP gives the energies, forces and stresses, and our own optimiser moves the atoms and the cell, with the stress corrected for the finite cutoff."}, "values": {"volume_Å3_per_atom": 12.4, "density_g_per_cm3": 4.4, "formation_energy_eV_per_atom": -1.189, "band_gap_eV": 1.8, "least_direct_gap_eV": 1.81, "magnetic_order": "none"}, "structure": {"cell": {"a": 4.678, "b": 8.476, "c": 8.755}, "sites": [["As", "4a", 0.1121, 0.0308, 0.2839], ["As", "4a", 0.1204, 0.6534, 0.9017], ["O", "4a", 0.0518, 0.0025, 0.476], ["O", "4a", 0.0855, 0.3216, 0.5356], ["O", "4a", 0.152, 0.1169, 0.7522], ["O", "4a", 0.1886, 0.5236, 0.3254], ["O", "4a", 0.2143, 0.2222, 0.2493]], "relaxed_in": "vdW-DF3-opt2", "starting_structure": "a measured one from the Crystallography Open Database", "before_relaxation": {"space_group": "P2_12_12_1", "cell": {"a": 4.626, "b": 8.45, "c": 8.646}, "sites": [["As", "4a", 0.116, 0.0326, 0.2836], ["As", "4a", 0.1216, 0.6525, 0.9015], ["O", "4a", 0.05, 0.0061, 0.4743], ["O", "4a", 0.0951, 0.3166, 0.5403], ["O", "4a", 0.1329, 0.1061, 0.7547], ["O", "4a", 0.1683, 0.5155, 0.3324], ["O", "4a", 0.2112, 0.2257, 0.251]]}}, "measured": ["Measured at an unlisted temperature: a = 4.626 Å, b = 8.450 Å and c = 8.646 Å (Jansen, Angewandte Chemie, 1977; COD 9012846). The relaxed volume is 2.7% larger. In the measured cell, the relaxed fractional coordinates put every atom within 0.14 Å of its measured place."], "notes_on_the_results": {"notes": ["Relaxed As₂O₅: space group P2_12_12_1, 28 atoms in the primitive cell, 12.40 Å³ per atom, 4.40 g/cm³", "Neighbours: As1 has 4 O (1 at 1.69, 1 at 1.70 and 2 at 1.72 Å) [AsO₄ tetrahedron, angles 99 to 119°]. As2 has 6 O at 1.81 to 1.88 Å [AsO₆ octahedron, angles 82 to 98°]. O1, O2, O3, O4 and O5 have 2 As at 1.69 to 1.88 Å (121 to 134° apart).", "Formation energy: −1.189 eV per atom, from grey As (space group R-3m) and O₂ molecules.", "Magnetism: no moments survive from a start with parallel spins.", "Band gap (vdW-DF3-opt2): 1.80 eV, indirect, from a point near k = (0, 0.33, 0.2) to Γ. At their nearest, the two edges' k-points lie 0.28 Å⁻¹ apart. The least direct gap is 1.81 eV, at Γ. Here k is in the reciprocal axes of the conventional cell."]}, "run_times": {"this_calculation": ["VASP, vdW-DF3-opt2 single point, 2 runs (28 atoms): 78 s (16 k-points, spin-polarised, light settings) and 95 s (60 k-points) on 32 vCPUs (AMD EPYC).", "The learned potential PET-OMat, finite-difference Hessian to precondition DFT's relaxation (28 atoms): 12 s on 4 vCPUs (AMD EPYC).", "VASP, vdW-DF3-opt2 relaxation (28 atoms, 16 k-points, 4 steps): 4.3 min on 32 vCPUs (Intel Xeon).", "VASP, vdW-DF3-opt2 single point with band energies (28 atoms, 24 k-points, bands at 70 k-points): 3.7 min on 32 vCPUs (AMD EPYC).", "Together these used 5.8 vCPU-hours."]}}